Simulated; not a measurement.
{"formula": "LuNi4As2", "space_group": "P4_2/mnm", "property": "electric field gradients and quadrupole couplings", "method": {"name": "r²SCAN", "program": "our DFT code", "known_error": "In our tests on 74 crystals, 83 quadrupole couplings of various elements lay typically 10% from the measured ones, and within 25% four times in five, though small ones can be far off."}, "notes": ["The gradients are for atoms at rest. Vzz is the tensor's principal value of largest size. A coupling is the size of eQVzz/h, for the isotope's tabulated quadrupole moment Q (Stone, IAEA, INDC(NDS)-0833, 2021).", "Spin–orbit coupling is left out, which can move the gradients at and beside Lu. In our tests it moved some heavy elements' by next to nothing, and Bi's in Bi₂Se₃ by over half.", "The gradient at Ni is less sure than the known error says. In our repeats of gradients over 0.3 × 10²¹ V/m² that passed our other checks, our DFT code's and VASP's sizes differed by over a quarter at 17 of 48 sites of Ni and 12 of 44 of Ir, against 4% of all others."], "caution": "Some of these results are doubtful; see the notes after them.", "values": {"sites": {"Lu": {"Vzz_1e21_V_per_m2": -5.67, "asymmetry": 0.19, "isotope": "175Lu", "quadrupole_coupling_size_MHz": 479, "highest_NQR_line_MHz": 102}, "Ni": {"Vzz_1e21_V_per_m2": -1.38, "asymmetry": 0.15, "isotope": "61Ni", "quadrupole_coupling_size_MHz": 5.42, "highest_NQR_line_MHz": 2.72}, "As": {"Vzz_1e21_V_per_m2": 5.65, "asymmetry": 0.56, "Vzz_axis": "at right angles to c", "isotope": "75As", "quadrupole_coupling_size_MHz": 42.5, "highest_NQR_line_MHz": 22.4}}}, "structure": {"cell": {"a": 7.136, "c": 3.721}, "sites": [["Lu", "2a", 0, 0, 0], ["Ni", "8i", 0.1549, 0.588, 0], ["As", "4f", 0.2821, 0.2821, 0]], "relaxed_in": "r²SCAN", "starting_structure": "a calculated one from the Materials Project"}, "ground_state": {"method": "r²SCAN", "program": "our DFT code", "energy_above_hull_meV_per_atom": 0, "magnetic_order": "none"}, "notes_on_the_results": {"notes": ["By Löwdin's projections, As's p orbital along the axis of Vzz holds 1.26 electrons, and the two across it 1.33 each on average. These counts move charge from anions to cations, so they compare only between sites with like neighbours, and to about 0.03 electron. In our tests an imbalance of under 0.2 electron followed the gradient poorly.", "At Lu and Ni, a coarser mesh of k-points may change the gradient by up to a quarter, or by 0.04 × 10²¹ V/m² where it is small."]}, "run_times": {"this_property": ["Our DFT code, r²SCAN single point with electric field gradients (14 atoms, 980 k-points): 32 s on 16 vCPUs (AMD EPYC).", "Our DFT code, r²SCAN single point with electric field gradients (14 atoms, 448 k-points): 51 s on 4 vCPUs (AMD EPYC).", "Our DFT code, r²SCAN single point (14 atoms, 448 k-points): 73 s on 4 vCPUs (AMD EPYC).", "Together these used 17 vCPU-minutes."]}}